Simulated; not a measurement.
{"formula": "BaPdSi2", "space_group": "Pmmn", "property": "surface energy and work function", "of": {"face": "(0 1 0)", "termination": "Si, with BaPd at 1.31 Å beneath it as cut"}, "method": {"name": "r²SCAN on a slab", "program": "dft", "known_error": "In our r²SCAN tests, work functions were 0.2 eV too low on average and up to 0.7 (37 faces of 16 crystals), and five elements' mean surface energies within 21% of measurement; compounds' are untested."}, "notes": ["The surface stress is rough: in our test on one face of a metal, it went from 0.8 to 1.9 N/m with the mesh and the thickness.", "The cut breaks 14.7 Ba–Si (3.35 Å), 7.4 Ba–Ba (4.26 Å), 7.4 Ba–Pd (3.88 Å) and 7.4 Pd–Si (2.48 Å) bonds per nm², for the two new faces together.", "The slab is bare and stoichiometric. A learned potential (PET-OMat) chose its cut and starting positions, from which r²SCAN relaxed it. A reconstruction may have been missed, and no other thickness was tried."], "caution": "Some of these results are doubtful; see the notes after them.", "values": {"surface_energy_J_per_m2": 0.97, "work_function_eV": 3.76, "tensile_surface_stress_averaged_over_directions_N_per_m": 0.1, "outer_atoms_move_out_from_slab_middle_A": {"Si": -0.3}}, "structure": {"origin_choice": 2, "cell": {"a": 4.19, "b": 6.725, "c": 6.485}, "sites": [["Ba", "2a", 0.25, 0.25, 0.1198], ["Pd", "2b", 0.25, 0.75, 0.4182], ["Si", "4e", 0.25, 0.0557, 0.6316]], "relaxed_in": "r²SCAN", "starting_structure": "a calculated one from the Open Quantum Materials Database", "slab": {"atoms": 16, "thickness_A": 13.5, "surface_cell": {"a": 4.19, "b": 6.49, "gamma": 90.0}}}, "ground_state": {"method": "r²SCAN", "program": "dft", "energy_above_hull_meV_per_atom": 20, "magnetic_order": "none"}, "notes_on_the_results": {"notes": ["The final run, on a finer mesh than the relaxation's, leaves forces of up to 0.13 eV/Å, so the moves are rough."]}, "run_times": {"this_property": ["The learned potential PET-OMat, first guess at the structure, which DFT may not use (8 atoms): 8 s on 4 vCPUs (Intel Xeon).", "The learned potential PET-OMat, screening and relaxations of candidate slabs, 3 runs (at most 112 atoms): from 43 s (1 face) to 3.3 min (12 faces) on 16 vCPUs, summing to 4.9 min.", "r²SCAN relaxation in a fixed cell, 3 runs (cell with vacuum): from 9 s (16 atoms, 54 k-points, 6 steps) to 22 s (16 atoms, 54 k-points, 4 steps) on 16 vCPUs, summing to 48 s.", "r²SCAN single point, 6 runs: from 7 s (8 atoms, 1,170 k-points) to 25 s (24 atoms, 78 k-points, cell with vacuum) on 16 vCPUs (AMD EPYC), summing to 70 s.", "Together these used 1.8 vCPU-hours.", "These runs were for 3 cuts of its faces together."]}}